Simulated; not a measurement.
{"formula": "LaIrCuGe2", "space_group": "I-4m2", "property": "Bader charges", "method": {"name": "r²SCAN, with Bader's analysis of the density", "program": "our DFT code", "known_error": "In our tests on over 100 crystals, our DFT code's and VASP's mean charges of an element differed by 0.01 e in the median, and by about 0.3 e at most, in perchlorates, where our DFT code's match a calculation with all the electrons."}, "notes": ["A Bader charge is not an oxidation state: in a salt it's usually smaller, and in an alloy it also counts how the atoms share the space.", "Our own script averages the atoms' charges, and gives any maximum of the density on a bond between two like atoms of a non-metal or metalloid to those atoms.", "Electrons between the atoms, as in an electride, count as an atom's unless the density has a maximum there.", "The values leave out spin–orbit coupling."], "values": {"mean_charges_e": {"La": 1.56, "Ir": -1.08, "Cu": 0.0, "Ge": -0.24}, "mean_basin_volumes_Å3": {"La": 21.2, "Ir": 22.3, "Cu": 13.6, "Ge": 17.9}}, "structure": {"cell": {"a": 4.22, "c": 10.435}, "sites": [["La", "2a", 0, 0, 0], ["Ir", "2c", 0, 0.5, 0.25], ["Cu", "2d", 0, 0.5, 0.75], ["Ge", "4e", 0, 0, 0.3733]], "relaxed_in": "r²SCAN", "starting_structure": "a calculated one from the Alexandria database"}, "ground_state": {"method": "r²SCAN", "program": "our DFT code", "energy_above_hull_meV_per_atom": 97, "magnetic_order": "none"}, "notes_on_the_results": {"notes": ["The remaining notes are on the crystal's structure and ground state.", "Spin–orbit coupling takes the ground state's density of states at the Fermi level from 0.61 to 0.49 per eV per atom."]}, "run_times": {"this_property": ["Our DFT code, r²SCAN single point with Bader charges (5 atoms, 972 k-points): 15 s on 4 vCPUs (AMD EPYC)."]}}